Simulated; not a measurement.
{"material": "amorphous B₁O₀.₉₁N₀.₃₉ on GaN", "family": "amorphous insulators on GaN and silicon carbide", "design": {"channel": "GaN", "host": "B", "guest": null, "share": 0.5, "nitrogen": 0.3}, "what": "one periodic stack of amorphous B₁O₀.₉₁N₀.₃₉ and GaN(0001), with two interfaces", "formula": "Ga120B63H18N147O63", "method": "Quenched from the melt with the learned potential PET-MAD, and partly relaxed in r²SCAN with the channel's inner planes held. The barriers use this stack's line-up, HSE06 edges for the channel, and dielectric-dependent PBE0 edges for the vibrating glass. The channel is two mirrored halves, whose backs are capped with hydrogen and face each other across a gap.", "check_against_measurements": {"summary": "Barriers for holes were compared with 18 photoemission values from three groups, mostly of simple oxides on GaN. A change of insulator within one group's values was 0.63 eV off, against 1.03 eV for predicting no change, but among the metal oxides alone it was hardly better than predicting no change. Barriers for electrons failed the same check (1.6 eV off, no better than no change), and oxynitrides, the interface's own dipole and the other properties are unchecked.", "properties": {"barrier for holes": {"bar": "missed, with an error in a change of 0.63 eV, where 0.5 was allowed and predicting no change gives 1.03", "least_change_taken_as_resolved": "0.65 eV"}}, "failed": {"barrier for electrons": "an error in a change of 1.63 eV, against a bar of 0.50 and 1.60 for predicting no change"}}, "known_limit": "Against 12 measured cases on GaN and SiC, ten of this method's conduction edges were within about 0.8 eV, as often high as low. MgO's was about 3 eV too low, and that of an oxide of Al and Ti 1.5 eV too high. So a change in the barrier for electrons between insulators was no better than predicting none.", "caveats": ["By our own rule, a cell is partly crystallised if its cations' strongest Bragg peak is over half a perfect crystal's. Glassy ones have 0.15 to 0.4 of it, and some lie between.", "The hybrid's gaps of these glasses can miss those of real films by about 2 eV either way. Silica's is 9.9 eV against a measured 8.9 (Afanas'ev and Stesmans, 2000), and MgO's barriers on GaN are 2.3 eV for holes and 0.1 for electrons, against a measured 1.2 and 2.8 (Supardan and colleagues, 2019)."], "quench_ps": 13.8, "partly_crystallised": false, "strongest_bragg_peak_of_the_cations": 0.126, "barriers_ev": {"electrons": 4.557, "holes": 0.398}, "r2scan_gap_at_one_k_point_ev": 0.09, "largest_force_left_ev_angstrom": 0.588, "structure_from_learned_potential": {"lattice_angstrom": [[9.567, 5.524, 0.0], [-9.567, 5.524, 0.0], [0.0, 0.0, 47.807]], "sites_fractional": [["Ga", 0.9976, 0.5002, 0.5846], ["Ga", 0.1662, 0.8338, 0.5801], ["Ga", 0.9979, 0.001, 0.5917], ["Ga", 0.165, 0.3369, 0.5825], ["Ga", 0.3379, 0.6686, 0.5885], ["Ga", 0.3266, 0.1597, 0.585], ["Ga", 0.5023, 0.4996, 0.5806], ["Ga", 0.6691, 0.8316, 0.586], ["Ga", 0.5006, 0.0039, 0.5875], ["Ga", 0.6674, 0.337, 0.588], ["Ga", 0.8375, 0.664, 0.5875], ["Ga", 0.8422, 0.1733, 0.5871], ["N", 0.1716, 0.6683, 0.5734], ["N", 0.3346, 0.9988, 0.5714], ["N", 0.163, 0.1662, 0.5742], ["N", 0.3367, 0.5028, 0.5726], ["N", 0.5015, 0.8363, 0.5748], ["N", 0.495, 0.3279, 0.5737], ["N", 0.6709, 0.6637, 0.5727], ["N", 0.8362, 0.0017, 0.5746], ["N", 0.6703, 0.1698, 0.5754], ["N", 0.8296, 0.4974, 0.572], ["N", 0.9998, 0.8366, 0.5738], ["N", 0.0007, 0.3376, 0.5709], ["Ga", 0.1674, 0.6656, 0.5319], ["Ga", 0.3349, 0.0004, 0.531], ["Ga", 0.165, 0.165, 0.5327], ["Ga", 0.3332, 0.5009, 0.5313], ["Ga", 0.5002, 0.8341, 0.5332], ["Ga", 0.5, 0.3316, 0.5319], ["Ga", 0.6689, 0.6676, 0.5317], ["Ga", 0.8349, 0.001, 0.5334], ["Ga", 0.668, 0.1676, 0.5334], ["Ga", 0.8323, 0.4995, 0.5321], ["Ga", 0.9982, 0.8342, 0.5324], ["Ga", 0.9987, 0.3334, 0.5311], ["N", 0.0, 0.5, 0.5192], ["N", 0.1667, 0.8333, 0.5192], ["N", 0.0, 0.0, 0.5192], ["N", 0.1667, 0.3333, 0.5192], ["N", 0.3333, 0.6667, 0.5192], ["N", 0.3333, 0.1667, 0.5192], ["N", 0.5, 0.5, 0.5192], ["N", 0.6667, 0.8333, 0.5192], ["N", 0.5, 0.0, 0.5192], ["N", 0.6667, 0.3333, 0.5192], ["N", 0.8333, 0.6667, 0.5192], ["N", 0.8333, 0.1667, 0.5192], ["Ga", 0.0, 0.5, 0.4782], ["Ga", 0.1667, 0.8333, 0.4782], ["Ga", 0.0, 0.0, 0.4782], ["Ga", 0.1667, 0.3333, 0.4782], ["Ga", 0.3333, 0.6667, 0.4782], ["Ga", 0.3333, 0.1667, 0.4782], ["Ga", 0.5, 0.5, 0.4782], ["Ga", 0.6667, 0.8333, 0.4782], ["Ga", 0.5, 0.0, 0.4782], ["Ga", 0.6667, 0.3333, 0.4782], ["Ga", 0.8333, 0.6667, 0.4782], ["Ga", 0.8333, 0.1667, 0.4782], ["N", 0.1667, 0.6667, 0.4649], ["N", 0.3333, 1.0, 0.4649], ["N", 0.1667, 0.1667, 0.4649], ["N", 0.3333, 0.5, 0.4649], ["N", 0.5, 0.8333, 0.4649], ["N", 0.5, 0.3333, 0.4649], ["N", 0.6667, 0.6667, 0.4649], ["N", 0.8333, 1.0, 0.4649], ["N", 0.6667, 0.1667, 0.4649], ["N", 0.8333, 0.5, 0.4649], ["N", 0.0, 0.8333, 0.4649], ["N", 1.0, 0.3333, 0.4649], ["Ga", 0.1667, 0.6667, 0.4239], ["Ga", 0.3333, 1.0, 0.4239], ["Ga", 0.1667, 0.1667, 0.4239], ["Ga", 0.3333, 0.5, 0.4239], ["Ga", 0.5, 0.8333, 0.4239], ["Ga", 0.5, 0.3333, 0.4239], ["Ga", 0.6667, 0.6667, 0.4239], ["Ga", 0.8333, 1.0, 0.4239], ["Ga", 0.6667, 0.1667, 0.4239], ["Ga", 0.8333, 0.5, 0.4239], ["Ga", 0.0, 0.8333, 0.4239], ["Ga", 1.0, 0.3333, 0.4239], ["N", 0.0, 0.5, 0.4105], ["N", 0.1667, 0.8333, 0.4105], ["N", 0.0, 0.0, 0.4105], ["N", 0.1667, 0.3333, 0.4105], ["N", 0.3333, 0.6667, 0.4105], ["N", 0.3333, 0.1667, 0.4105], ["N", 0.5, 0.5, 0.4105], ["N", 0.6667, 0.8333, 0.4105], ["N", 0.5, 0.0, 0.4105], ["N", 0.6667, 0.3333, 0.4105], ["N", 0.8333, 0.6667, 0.4105], ["N", 0.8333, 0.1667, 0.4105], ["Ga", 0.0, 0.5, 0.3696], ["Ga", 0.1667, 0.8333, 0.3696], ["Ga", 0.0, 0.0, 0.3696], ["Ga", 0.1667, 0.3333, 0.3696], ["Ga", 0.3333, 0.6667, 0.3696], ["Ga", 0.3333, 0.1667, 0.3696], ["Ga", 0.5, 0.5, 0.3696], ["Ga", 0.6667, 0.8333, 0.3696], ["Ga", 0.5, 0.0, 0.3696], ["Ga", 0.6667, 0.3333, 0.3696], ["Ga", 0.8333, 0.6667, 0.3696], ["Ga", 0.8333, 0.1667, 0.3696], ["N", 0.1667, 0.6667, 0.3562], ["N", 0.3333, 1.0, 0.3562], ["N", 0.1667, 0.1667, 0.3562], ["N", 0.3333, 0.5, 0.3562], ["N", 0.5, 0.8333, 0.3562], ["N", 0.5, 0.3333, 0.3562], ["N", 0.6667, 0.6667, 0.3562], ["N", 0.8333, 1.0, 0.3562], ["N", 0.6667, 0.1667, 0.3562], ["N", 0.8333, 0.5, 0.3562], ["N", 0.0, 0.8333, 0.3562], ["N", 1.0, 0.3333, 0.3562], ["H", 0.3333, 1.0, 0.3349], ["H", 0.1667, 0.1667, 0.3349], ["H", 0.3333, 0.5, 0.3349], ["H", 0.5, 0.8333, 0.3349], ["H", 0.6667, 0.6667, 0.3349], ["H", 0.6667, 0.1667, 0.3349], ["H", 0.8333, 0.5, 0.3349], ["H", 0.0, 0.8333, 0.3349], ["H", 1.0, 0.3333, 0.3349], ["Ga", 0.0007, 0.4968, 1.0], ["Ga", 0.1695, 0.8342, 0.0071], ["Ga", 0.0015, 0.9957, 0.9994], ["Ga", 0.1561, 0.325, 0.9992], ["Ga", 0.3359, 0.6825, 0.0], ["Ga", 0.3342, 0.1658, 0.9998], ["Ga", 0.4998, 0.5003, 0.0061], ["Ga", 0.6721, 0.8309, 0.9983], ["Ga", 0.4955, 0.9909, 0.0006], ["Ga", 0.6583, 0.3137, 0.9976], ["Ga", 0.838, 0.6615, 0.0015], ["Ga", 0.8329, 0.1666, 0.0014], ["N", 0.1663, 0.6652, 0.0146], ["N", 0.3358, 0.0013, 0.0148], ["N", 0.1679, 0.1639, 0.0127], ["N", 0.33, 0.503, 0.0093], ["N", 0.508, 0.8312, 0.0138], ["N", 0.5013, 0.3331, 0.013], ["N", 0.6701, 0.6646, 0.0135], ["N", 0.8352, 0.9974, 0.0126], ["N", 0.6614, 0.1553, 0.0151], ["N", 0.8275, 0.4873, 0.0115], ["N", 0.0016, 0.8309, 0.0154], ["N", 0.0006, 0.3353, 0.015], ["Ga", 0.1661, 0.6649, 0.0556], ["Ga", 0.3354, 0.0017, 0.0555], ["Ga", 0.1665, 0.1657, 0.0539], ["Ga", 0.3309, 0.4999, 0.0543], ["Ga", 0.5021, 0.8339, 0.0545], ["Ga", 0.501, 0.3317, 0.0547], ["Ga", 0.6686, 0.6686, 0.055], ["Ga", 0.8334, 0.9998, 0.0538], ["Ga", 0.6664, 0.1653, 0.0549], ["Ga", 0.8322, 0.497, 0.0535], ["Ga", 0.9995, 0.8338, 0.0557], ["Ga", 0.9997, 0.3335, 0.0549], ["N", 0.0, 0.5, 0.0677], ["N", 0.1667, 0.8333, 0.0677], ["N", 0.0, 0.0, 0.0677], ["N", 0.1667, 0.3333, 0.0677], ["N", 0.3333, 0.6667, 0.0677], ["N", 0.3333, 0.1667, 0.0677], ["N", 0.5, 0.5, 0.0677], ["N", 0.6667, 0.8333, 0.0677], ["N", 0.5, 0.0, 0.0677], ["N", 0.6667, 0.3333, 0.0677], ["N", 0.8333, 0.6667, 0.0677], ["N", 0.8333, 0.1667, 0.0677], ["Ga", 0.0, 0.5, 0.1087], ["Ga", 0.1667, 0.8333, 0.1087], ["Ga", 0.0, 0.0, 0.1087], ["Ga", 0.1667, 0.3333, 0.1087], ["Ga", 0.3333, 0.6667, 0.1087], ["Ga", 0.3333, 0.1667, 0.1087], ["Ga", 0.5, 0.5, 0.1087], ["Ga", 0.6667, 0.8333, 0.1087], ["Ga", 0.5, 0.0, 0.1087], ["Ga", 0.6667, 0.3333, 0.1087], ["Ga", 0.8333, 0.6667, 0.1087], ["Ga", 0.8333, 0.1667, 0.1087], ["N", 0.1667, 0.6667, 0.122], ["N", 0.3333, 1.0, 0.122], ["N", 0.1667, 0.1667, 0.122], ["N", 0.3333, 0.5, 0.122], ["N", 0.5, 0.8333, 0.122], ["N", 0.5, 0.3333, 0.122], ["N", 0.6667, 0.6667, 0.122], ["N", 0.8333, 1.0, 0.122], ["N", 0.6667, 0.1667, 0.122], ["N", 0.8333, 0.5, 0.122], ["N", 0.0, 0.8333, 0.122], ["N", 1.0, 0.3333, 0.122], ["Ga", 0.1667, 0.6667, 0.163], ["Ga", 0.3333, 1.0, 0.163], ["Ga", 0.1667, 0.1667, 0.163], ["Ga", 0.3333, 0.5, 0.163], ["Ga", 0.5, 0.8333, 0.163], ["Ga", 0.5, 0.3333, 0.163], ["Ga", 0.6667, 0.6667, 0.163], ["Ga", 0.8333, 1.0, 0.163], ["Ga", 0.6667, 0.1667, 0.163], ["Ga", 0.8333, 0.5, 0.163], ["Ga", 0.0, 0.8333, 0.163], ["Ga", 1.0, 0.3333, 0.163], ["N", 0.0, 0.5, 0.1764], ["N", 0.1667, 0.8333, 0.1764], ["N", 0.0, 0.0, 0.1764], ["N", 0.1667, 0.3333, 0.1764], ["N", 0.3333, 0.6667, 0.1764], ["N", 0.3333, 0.1667, 0.1764], ["N", 0.5, 0.5, 0.1764], ["N", 0.6667, 0.8333, 0.1764], ["N", 0.5, 0.0, 0.1764], ["N", 0.6667, 0.3333, 0.1764], ["N", 0.8333, 0.6667, 0.1764], ["N", 0.8333, 0.1667, 0.1764], ["Ga", 0.0, 0.5, 0.2173], ["Ga", 0.1667, 0.8333, 0.2173], ["Ga", 0.0, 0.0, 0.2173], ["Ga", 0.1667, 0.3333, 0.2173], ["Ga", 0.3333, 0.6667, 0.2173], ["Ga", 0.3333, 0.1667, 0.2173], ["Ga", 0.5, 0.5, 0.2173], ["Ga", 0.6667, 0.8333, 0.2173], ["Ga", 0.5, 0.0, 0.2173], ["Ga", 0.6667, 0.3333, 0.2173], ["Ga", 0.8333, 0.6667, 0.2173], ["Ga", 0.8333, 0.1667, 0.2173], ["N", 0.1667, 0.6667, 0.2307], ["N", 0.3333, 1.0, 0.2307], ["N", 0.1667, 0.1667, 0.2307], ["N", 0.3333, 0.5, 0.2307], ["N", 0.5, 0.8333, 0.2307], ["N", 0.5, 0.3333, 0.2307], ["N", 0.6667, 0.6667, 0.2307], ["N", 0.8333, 1.0, 0.2307], ["N", 0.6667, 0.1667, 0.2307], ["N", 0.8333, 0.5, 0.2307], ["N", 0.0, 0.8333, 0.2307], ["N", 1.0, 0.3333, 0.2307], ["H", 0.3333, 1.0, 0.252], ["H", 0.1667, 0.1667, 0.252], ["H", 0.3333, 0.5, 0.252], ["H", 0.5, 0.8333, 0.252], ["H", 0.6667, 0.6667, 0.252], ["H", 0.6667, 0.1667, 0.252], ["H", 0.8333, 0.5, 0.252], ["H", 0.0, 0.8333, 0.252], ["H", 1.0, 0.3333, 0.252], ["O", 0.683, 0.419, 0.6723], ["B", 0.4066, 0.0786, 0.6372], ["O", 0.3639, 0.8452, 0.9713], ["O", 0.5512, 0.7888, 0.8658], ["B", 0.7402, 0.4753, 0.6973], ["B", 0.9794, 0.2472, 0.9501], ["B", 0.4882, 0.1757, 0.8654], ["N", 0.2558, 0.6382, 0.8167], ["O", 0.1204, 0.0508, 0.8518], ["B", 0.0402, 0.7967, 0.7244], ["N", 0.3007, 0.4458, 0.6619], ["O", 0.9719, 0.943, 0.9627], ["N", 0.7418, 0.0294, 0.8094], ["B", 0.8769, 0.8099, 0.9004], ["O", 0.4787, 0.0258, 0.6251], ["O", 0.3336, 0.4809, 0.7573], ["B", 0.1744, 0.6591, 0.7994], ["N", 0.5548, 0.1852, 0.8919], ["B", 0.6857, 0.2949, 0.902], ["O", 0.1301, 0.7906, 0.8816], ["B", 0.6165, 0.4094, 0.6477], ["N", 0.4268, 0.012, 0.9326], ["O", 0.1496, 0.0491, 0.7887], ["B", 0.8923, 0.8123, 0.9527], ["N", 0.9887, 0.6035, 0.9159], ["B", 0.2139, 0.5367, 0.837], ["O", 0.3436, 0.735, 0.6748], ["B", 0.8653, 0.028, 0.8206], ["B", 0.0238, 0.2886, 0.6363], ["B", 0.0968, 0.1367, 0.7863], ["B", 0.9411, 0.5871, 0.635], ["N", 0.9888, 0.105, 0.7214], ["B", 0.8401, 0.2268, 0.7456], ["O", 0.7349, 0.4812, 0.7571], ["O", 0.3598, 0.2807, 0.7474], ["B", 0.2575, 0.1404, 0.8589], ["B", 0.4093, 0.7288, 0.6498], ["O", 0.3434, 0.0891, 0.8647], ["N", 0.7668, 0.2564, 0.9198], ["O", 0.1646, 0.905, 0.6534], ["O", 0.0537, 0.5268, 0.7], ["O", 0.4834, 0.9294, 0.8915], ["O", 0.3637, 0.1486, 0.9631], ["O", 0.2165, 0.1378, 0.6638], ["O", 0.5574, 0.2274, 0.8407], ["B", 0.0718, 0.8531, 0.6749], ["O", 0.2961, 0.4785, 0.8454], ["N", 0.8106, 0.7926, 0.9264], ["O", 0.8747, 0.6521, 0.6241], ["B", 0.6015, 0.5881, 0.7123], ["O", 0.3785, 0.168, 0.8076], ["B", 0.4779, 0.8425, 0.7372], ["O", 0.8888, 0.6978, 0.7946], ["B", 0.9836, 0.6948, 0.7747], ["O", 0.0455, 0.2958, 0.6643], ["N", 0.0918, 0.6761, 0.7824], ["O", 0.7592, 0.6376, 0.8362], ["B", 0.8892, 0.2698, 0.9065], ["O", 0.8568, 0.8992, 0.7393], ["B", 0.4819, 0.8182, 0.6841], ["B", 0.9331, 0.9436, 0.6531], ["N", 0.7268, 0.5817, 0.7123], ["N", 0.2029, 0.7588, 0.9317], ["B", 0.8865, 0.6927, 0.8221], ["B", 0.4883, 0.0409, 0.9053], ["B", 0.4694, 0.1339, 0.9522], ["N", 0.0299, 0.0035, 0.6302], ["N", 0.8727, 0.685, 0.8828], ["B", 0.0393, 0.2487, 0.7165], ["O", 0.9043, 0.2058, 0.6235], ["B", 0.8618, 0.5596, 0.9011], ["B", 0.441, 0.991, 0.7789], ["N", 0.8059, 0.0893, 0.7554], ["O", 0.9892, 0.2606, 0.9212], ["B", 0.2797, 0.067, 0.7904], ["B", 0.1164, 0.7317, 0.9073], ["B", 0.6187, 0.0247, 0.8191], ["N", 0.6134, 0.2149, 0.9618], ["B", 0.7444, 0.6449, 0.8639], ["O", 0.4303, 0.1337, 0.6637], ["O", 0.809, 0.9422, 0.6578], ["O", 0.7713, 0.2865, 0.7582], ["B", 0.446, 0.4807, 0.6672], ["B", 0.4383, 0.6032, 0.7471], ["B", 0.6836, 0.8554, 0.6458], ["B", 0.0274, 0.3536, 0.864], ["N", 0.809, 0.4155, 0.7144], ["O", 0.1524, 0.3816, 0.6209], ["B", 0.8657, 0.0282, 0.7382], ["B", 0.6755, 0.7758, 0.9341], ["O", 0.8706, 0.6904, 0.9643], ["B", 0.8034, 0.5987, 0.739], ["B", 0.1756, 0.3581, 0.6775], ["B", 0.7638, 0.3896, 0.7438], ["B", 0.4896, 0.1552, 0.8167], ["N", 0.5526, 0.8259, 0.658], ["O", 0.5791, 0.9962, 0.8465], ["O", 0.513, 0.5576, 0.69], ["N", 0.3399, 0.6315, 0.6271], ["O", 0.9534, 0.935, 0.8876], ["B", 0.739, 0.2208, 0.9488], ["B", 0.3327, 0.8701, 0.9441], ["B", 0.2347, 0.3477, 0.8558], ["O", 0.2967, 0.0869, 0.6219], ["B", 0.2685, 0.4912, 0.6363], ["O", 0.878, 0.978, 0.8457], ["B", 0.4094, 0.2419, 0.7246], ["O", 0.31, 0.2812, 0.8596], ["B", 0.2905, 0.3424, 0.7585], ["O", 0.6789, 0.7879, 0.6217], ["O", 0.5285, 0.867, 0.7101], ["B", 0.4974, 0.0726, 0.7369], ["N", 0.5266, 0.061, 0.803], ["O", 0.0815, 0.4783, 0.8508], ["N", 0.4886, 0.9614, 0.7519], ["O", 0.6334, 0.6361, 0.8771], ["O", 0.9929, 0.5139, 0.622], ["N", 0.9458, 0.3002, 0.7248], ["O", 0.056, 0.5409, 0.963], ["O", 0.5613, 0.6207, 0.7369], ["N", 0.4905, 0.1778, 0.7289], ["B", 0.9891, 0.9944, 0.8613], ["B", 0.9399, 0.4155, 0.7115], ["B", 0.3416, 0.1755, 0.6752], ["O", 0.9661, 0.8848, 0.6757], ["O", 0.7407, 0.4381, 0.8962], ["O", 0.0082, 0.7486, 0.8384], ["O", 0.0982, 0.2744, 0.9636], ["B", 0.8287, 0.0762, 0.7844], ["N", 0.8448, 0.2074, 0.9634], ["B", 0.1689, 0.0322, 0.6417], ["O", 0.6456, 0.3569, 0.6251], ["N", 0.0783, 0.7657, 0.698], ["O", 0.0952, 0.2774, 0.8634], ["B", 0.0773, 0.6215, 0.9411], ["O", 0.6407, 0.7865, 0.9609], ["O", 0.3109, 0.9776, 0.777], ["B", 0.0373, 0.6293, 0.6871], ["O", 0.5077, 0.4415, 0.6465], ["O", 0.5771, 0.7467, 0.9134], ["B", 0.5378, 0.9055, 0.868], ["O", 0.962, 0.6001, 0.6634], ["O", 0.1695, 0.2656, 0.7741], ["O", 0.3778, 0.2624, 0.6981], ["B", 0.9922, 0.9774, 0.7269], ["B", 0.5839, 0.7232, 0.8856], ["O", 0.0912, 0.9418, 0.7273], ["N", 0.9433, 0.7009, 0.7453], ["O", 0.1697, 0.3362, 0.7054], ["N", 0.9568, 0.09, 0.7968], ["O", 0.9049, 0.302, 0.8785], ["B", 0.0107, 0.7432, 0.8663], ["O", 0.4221, 0.7176, 0.7502]]}, "structure_after_r2scan": {"lattice_angstrom": [[9.567, 5.524, 0.0], [-9.567, 5.524, 0.0], [0.0, 0.0, 47.807]], "sites_fractional": [["Ga", 0.9937, 0.4962, 0.5845], ["Ga", 0.1611, 0.8316, 0.5816], ["Ga", 0.9962, 0.0031, 0.5913], ["Ga", 0.1673, 0.3408, 0.5841], ["Ga", 0.3379, 0.6693, 0.5893], ["Ga", 0.3214, 0.1571, 0.5844], ["Ga", 0.515, 0.4963, 0.5873], ["Ga", 0.6664, 0.8298, 0.5866], ["Ga", 0.5004, 0.0104, 0.5881], ["Ga", 0.6657, 0.344, 0.5878], ["Ga", 0.8407, 0.6666, 0.5877], ["Ga", 0.8404, 0.1737, 0.5871], ["N", 0.1677, 0.6661, 0.574], ["N", 0.3306, 0.9957, 0.5718], ["N", 0.1609, 0.1689, 0.574], ["N", 0.3455, 0.5039, 0.5749], ["N", 0.5, 0.8399, 0.5752], ["N", 0.491, 0.3215, 0.5727], ["N", 0.6728, 0.6649, 0.5732], ["N", 0.8319, 0.0007, 0.5745], ["N", 0.6711, 0.1755, 0.5755], ["N", 0.8289, 0.4992, 0.5714], ["N", 0.0001, 0.8409, 0.5729], ["N", 0.0022, 0.3372, 0.5708], ["Ga", 0.1671, 0.6657, 0.5325], ["Ga", 0.3342, 0.9997, 0.5315], ["Ga", 0.1646, 0.166, 0.5329], ["Ga", 0.3359, 0.5011, 0.5333], ["Ga", 0.5, 0.8348, 0.5337], ["Ga", 0.4993, 0.3321, 0.5322], ["Ga", 0.6679, 0.6663, 0.5327], ["Ga", 0.8339, 0.0002, 0.5336], ["Ga", 0.6681, 0.1688, 0.5337], ["Ga", 0.8321, 0.4998, 0.5319], ["Ga", 0.9984, 0.8346, 0.5325], ["Ga", 0.9994, 0.3332, 0.5314], ["N", 0.0, 0.5, 0.5192], ["N", 0.1667, 0.8333, 0.5192], ["N", 0.0, 0.0, 0.5192], ["N", 0.1667, 0.3333, 0.5192], ["N", 0.3333, 0.6667, 0.5192], ["N", 0.3333, 0.1667, 0.5192], ["N", 0.5, 0.5, 0.5192], ["N", 0.6667, 0.8333, 0.5192], ["N", 0.5, 0.0, 0.5192], ["N", 0.6667, 0.3333, 0.5192], ["N", 0.8333, 0.6667, 0.5192], ["N", 0.8333, 0.1667, 0.5192], ["Ga", 0.0, 0.5, 0.4782], ["Ga", 0.1667, 0.8333, 0.4782], ["Ga", 0.0, 0.0, 0.4782], ["Ga", 0.1667, 0.3333, 0.4782], ["Ga", 0.3333, 0.6667, 0.4782], ["Ga", 0.3333, 0.1667, 0.4782], ["Ga", 0.5, 0.5, 0.4782], ["Ga", 0.6667, 0.8333, 0.4782], ["Ga", 0.5, 0.0, 0.4782], ["Ga", 0.6667, 0.3333, 0.4782], ["Ga", 0.8333, 0.6667, 0.4782], ["Ga", 0.8333, 0.1667, 0.4782], ["N", 0.1667, 0.6667, 0.4649], ["N", 0.3333, 1.0, 0.4649], ["N", 0.1667, 0.1667, 0.4649], ["N", 0.3333, 0.5, 0.4649], ["N", 0.5, 0.8333, 0.4649], ["N", 0.5, 0.3333, 0.4649], ["N", 0.6667, 0.6667, 0.4649], ["N", 0.8333, 1.0, 0.4649], ["N", 0.6667, 0.1667, 0.4649], ["N", 0.8333, 0.5, 0.4649], ["N", 0.0, 0.8333, 0.4649], ["N", 1.0, 0.3333, 0.4649], ["Ga", 0.1667, 0.6667, 0.4239], ["Ga", 0.3333, 1.0, 0.4239], ["Ga", 0.1667, 0.1667, 0.4239], ["Ga", 0.3333, 0.5, 0.4239], ["Ga", 0.5, 0.8333, 0.4239], ["Ga", 0.5, 0.3333, 0.4239], ["Ga", 0.6667, 0.6667, 0.4239], ["Ga", 0.8333, 1.0, 0.4239], ["Ga", 0.6667, 0.1667, 0.4239], ["Ga", 0.8333, 0.5, 0.4239], ["Ga", 0.0, 0.8333, 0.4239], ["Ga", 1.0, 0.3333, 0.4239], ["N", 0.0, 0.5, 0.4105], ["N", 0.1667, 0.8333, 0.4105], ["N", 0.0, 0.0, 0.4105], ["N", 0.1667, 0.3333, 0.4105], ["N", 0.3333, 0.6667, 0.4105], ["N", 0.3333, 0.1667, 0.4105], ["N", 0.5, 0.5, 0.4105], ["N", 0.6667, 0.8333, 0.4105], ["N", 0.5, 0.0, 0.4105], ["N", 0.6667, 0.3333, 0.4105], ["N", 0.8333, 0.6667, 0.4105], ["N", 0.8333, 0.1667, 0.4105], ["Ga", 0.0, 0.5, 0.3696], ["Ga", 0.1667, 0.8333, 0.3696], ["Ga", 0.0, 0.0, 0.3696], ["Ga", 0.1667, 0.3333, 0.3696], ["Ga", 0.3333, 0.6667, 0.3696], ["Ga", 0.3333, 0.1667, 0.3696], ["Ga", 0.5, 0.5, 0.3696], ["Ga", 0.6667, 0.8333, 0.3696], ["Ga", 0.5, 0.0, 0.3696], ["Ga", 0.6667, 0.3333, 0.3696], ["Ga", 0.8333, 0.6667, 0.3696], ["Ga", 0.8333, 0.1667, 0.3696], ["N", 0.1667, 0.6667, 0.3562], ["N", 0.3333, 1.0, 0.3562], ["N", 0.1667, 0.1667, 0.3562], ["N", 0.3333, 0.5, 0.3562], ["N", 0.5, 0.8333, 0.3562], ["N", 0.5, 0.3333, 0.3562], ["N", 0.6667, 0.6667, 0.3562], ["N", 0.8333, 1.0, 0.3562], ["N", 0.6667, 0.1667, 0.3562], ["N", 0.8333, 0.5, 0.3562], ["N", 0.0, 0.8333, 0.3562], ["N", 1.0, 0.3333, 0.3562], ["H", 0.3333, 1.0, 0.3349], ["H", 0.1667, 0.1667, 0.3349], ["H", 0.3333, 0.5, 0.3349], ["H", 0.5, 0.8333, 0.3349], ["H", 0.6667, 0.6667, 0.3349], ["H", 0.6667, 0.1667, 0.3349], ["H", 0.8333, 0.5, 0.3349], ["H", 0.0, 0.8333, 0.3349], ["H", 1.0, 0.3333, 0.3349], ["Ga", 0.9973, 0.4978, 0.9999], ["Ga", 0.1808, 0.8348, 0.002], ["Ga", 0.9974, 0.9916, 0.9985], ["Ga", 0.1515, 0.3239, 0.9982], ["Ga", 0.3323, 0.6781, 0.0014], ["Ga", 0.33, 0.1657, 0.0006], ["Ga", 0.5013, 0.5027, 0.0053], ["Ga", 0.6674, 0.8324, 0.9977], ["Ga", 0.5026, 0.0091, 0.9992], ["Ga", 0.6555, 0.3119, 0.9989], ["Ga", 0.8379, 0.664, 0.0008], ["Ga", 0.8322, 0.1657, 0.0015], ["N", 0.1634, 0.6617, 0.0151], ["N", 0.3384, 0.0063, 0.0152], ["N", 0.1625, 0.1634, 0.0123], ["N", 0.3288, 0.5007, 0.0097], ["N", 0.5034, 0.8384, 0.0122], ["N", 0.4993, 0.3339, 0.0129], ["N", 0.6692, 0.668, 0.0136], ["N", 0.833, 0.9957, 0.0128], ["N", 0.6679, 0.1618, 0.0166], ["N", 0.8241, 0.4888, 0.0118], ["N", 0.0088, 0.8309, 0.0136], ["N", 0.9988, 0.3359, 0.0148], ["Ga", 0.1653, 0.6656, 0.0553], ["Ga", 0.3347, 0.0009, 0.055], ["Ga", 0.1654, 0.1656, 0.0536], ["Ga", 0.3304, 0.4993, 0.0541], ["Ga", 0.5019, 0.8359, 0.0538], ["Ga", 0.5006, 0.3319, 0.0546], ["Ga", 0.6686, 0.6689, 0.0547], ["Ga", 0.8332, 0.9995, 0.0537], ["Ga", 0.6671, 0.166, 0.0556], ["Ga", 0.8317, 0.4974, 0.0534], ["Ga", 0.0019, 0.834, 0.0542], ["Ga", 0.9994, 0.3338, 0.0546], ["N", 0.0, 0.5, 0.0677], ["N", 0.1667, 0.8333, 0.0677], ["N", 0.0, 0.0, 0.0677], ["N", 0.1667, 0.3333, 0.0677], ["N", 0.3333, 0.6667, 0.0677], ["N", 0.3333, 0.1667, 0.0677], ["N", 0.5, 0.5, 0.0677], ["N", 0.6667, 0.8333, 0.0677], ["N", 0.5, 0.0, 0.0677], ["N", 0.6667, 0.3333, 0.0677], ["N", 0.8333, 0.6667, 0.0677], ["N", 0.8333, 0.1667, 0.0677], ["Ga", 0.0, 0.5, 0.1087], ["Ga", 0.1667, 0.8333, 0.1087], ["Ga", 0.0, 0.0, 0.1087], ["Ga", 0.1667, 0.3333, 0.1087], ["Ga", 0.3333, 0.6667, 0.1087], ["Ga", 0.3333, 0.1667, 0.1087], ["Ga", 0.5, 0.5, 0.1087], ["Ga", 0.6667, 0.8333, 0.1087], ["Ga", 0.5, 0.0, 0.1087], ["Ga", 0.6667, 0.3333, 0.1087], ["Ga", 0.8333, 0.6667, 0.1087], ["Ga", 0.8333, 0.1667, 0.1087], ["N", 0.1667, 0.6667, 0.122], ["N", 0.3333, 1.0, 0.122], ["N", 0.1667, 0.1667, 0.122], ["N", 0.3333, 0.5, 0.122], ["N", 0.5, 0.8333, 0.122], ["N", 0.5, 0.3333, 0.122], ["N", 0.6667, 0.6667, 0.122], ["N", 0.8333, 1.0, 0.122], ["N", 0.6667, 0.1667, 0.122], ["N", 0.8333, 0.5, 0.122], ["N", 0.0, 0.8333, 0.122], ["N", 1.0, 0.3333, 0.122], ["Ga", 0.1667, 0.6667, 0.163], ["Ga", 0.3333, 1.0, 0.163], ["Ga", 0.1667, 0.1667, 0.163], ["Ga", 0.3333, 0.5, 0.163], ["Ga", 0.5, 0.8333, 0.163], ["Ga", 0.5, 0.3333, 0.163], ["Ga", 0.6667, 0.6667, 0.163], ["Ga", 0.8333, 1.0, 0.163], ["Ga", 0.6667, 0.1667, 0.163], ["Ga", 0.8333, 0.5, 0.163], ["Ga", 0.0, 0.8333, 0.163], ["Ga", 1.0, 0.3333, 0.163], ["N", 0.0, 0.5, 0.1764], ["N", 0.1667, 0.8333, 0.1764], ["N", 0.0, 0.0, 0.1764], ["N", 0.1667, 0.3333, 0.1764], ["N", 0.3333, 0.6667, 0.1764], ["N", 0.3333, 0.1667, 0.1764], ["N", 0.5, 0.5, 0.1764], ["N", 0.6667, 0.8333, 0.1764], ["N", 0.5, 0.0, 0.1764], ["N", 0.6667, 0.3333, 0.1764], ["N", 0.8333, 0.6667, 0.1764], ["N", 0.8333, 0.1667, 0.1764], ["Ga", 0.0, 0.5, 0.2173], ["Ga", 0.1667, 0.8333, 0.2173], ["Ga", 0.0, 0.0, 0.2173], ["Ga", 0.1667, 0.3333, 0.2173], ["Ga", 0.3333, 0.6667, 0.2173], ["Ga", 0.3333, 0.1667, 0.2173], ["Ga", 0.5, 0.5, 0.2173], ["Ga", 0.6667, 0.8333, 0.2173], ["Ga", 0.5, 0.0, 0.2173], ["Ga", 0.6667, 0.3333, 0.2173], ["Ga", 0.8333, 0.6667, 0.2173], ["Ga", 0.8333, 0.1667, 0.2173], ["N", 0.1667, 0.6667, 0.2307], ["N", 0.3333, 1.0, 0.2307], ["N", 0.1667, 0.1667, 0.2307], ["N", 0.3333, 0.5, 0.2307], ["N", 0.5, 0.8333, 0.2307], ["N", 0.5, 0.3333, 0.2307], ["N", 0.6667, 0.6667, 0.2307], ["N", 0.8333, 1.0, 0.2307], ["N", 0.6667, 0.1667, 0.2307], ["N", 0.8333, 0.5, 0.2307], ["N", 0.0, 0.8333, 0.2307], ["N", 1.0, 0.3333, 0.2307], ["H", 0.3333, 1.0, 0.252], ["H", 0.1667, 0.1667, 0.252], ["H", 0.3333, 0.5, 0.252], ["H", 0.5, 0.8333, 0.252], ["H", 0.6667, 0.6667, 0.252], ["H", 0.6667, 0.1667, 0.252], ["H", 0.8333, 0.5, 0.252], ["H", 0.0, 0.8333, 0.252], ["H", 1.0, 0.3333, 0.252], ["O", 0.6934, 0.4685, 0.666], ["B", 0.405, 0.1057, 0.6363], ["O", 0.3052, 0.8359, 0.9721], ["O", 0.5158, 0.787, 0.8655], ["B", 0.7233, 0.4954, 0.6946], ["B", 0.9661, 0.2529, 0.9499], ["B", 0.4517, 0.1815, 0.8688], ["N", 0.2342, 0.6876, 0.8219], ["O", 0.0898, 0.076, 0.8537], ["B", 0.0153, 0.8003, 0.7249], ["N", 0.2752, 0.4624, 0.6649], ["O", 0.9533, 0.9381, 0.962], ["N", 0.717, 0.0567, 0.8104], ["B", 0.8435, 0.8039, 0.8992], ["O", 0.4931, 0.0716, 0.624], ["O", 0.326, 0.5094, 0.7597], ["B", 0.1543, 0.7035, 0.8033], ["N", 0.5222, 0.1775, 0.8945], ["B", 0.6513, 0.2873, 0.9046], ["O", 0.0916, 0.788, 0.881], ["B", 0.6079, 0.4696, 0.6461], ["N", 0.3916, 0.9966, 0.9328], ["O", 0.1209, 0.073, 0.7889], ["B", 0.8682, 0.8078, 0.9518], ["N", 0.9529, 0.5963, 0.9151], ["B", 0.1906, 0.5748, 0.8395], ["O", 0.3262, 0.7543, 0.6751], ["B", 0.8406, 0.0563, 0.8218], ["B", 0.0084, 0.2943, 0.6367], ["B", 0.0739, 0.166, 0.7875], ["B", 0.958, 0.5899, 0.6341], ["N", 0.9666, 0.1101, 0.7239], ["B", 0.801, 0.2239, 0.7439], ["O", 0.7038, 0.4824, 0.7544], ["O", 0.3285, 0.3021, 0.7452], ["B", 0.2261, 0.1675, 0.8605], ["B", 0.39, 0.7381, 0.6509], ["O", 0.3083, 0.1174, 0.8702], ["N", 0.7395, 0.2542, 0.9221], ["O", 0.1594, 0.9241, 0.6567], ["O", 0.0286, 0.5309, 0.7032], ["O", 0.4334, 0.9185, 0.8898], ["O", 0.3463, 0.1467, 0.9632], ["O", 0.2063, 0.1576, 0.6618], ["O", 0.5202, 0.2246, 0.8441], ["B", 0.0556, 0.8611, 0.6759], ["O", 0.2688, 0.5086, 0.845], ["N", 0.7845, 0.7911, 0.9262], ["O", 0.9233, 0.6796, 0.6214], ["B", 0.5837, 0.6065, 0.7147], ["O", 0.3389, 0.1713, 0.8119], ["B", 0.4642, 0.8663, 0.7381], ["O", 0.8478, 0.6842, 0.7942], ["B", 0.9555, 0.7046, 0.7751], ["O", 0.0223, 0.3091, 0.6647], ["N", 0.0802, 0.7185, 0.7838], ["O", 0.7184, 0.6348, 0.8361], ["B", 0.8688, 0.2886, 0.9082], ["O", 0.8452, 0.9106, 0.7455], ["B", 0.4656, 0.8344, 0.6847], ["B", 0.9168, 0.9456, 0.652], ["N", 0.7056, 0.5949, 0.711], ["N", 0.1667, 0.7482, 0.9301], ["B", 0.8455, 0.6893, 0.8218], ["B", 0.4498, 0.0294, 0.9052], ["B", 0.4408, 0.1146, 0.9529], ["N", 0.0191, 0.0062, 0.6298], ["N", 0.8341, 0.6748, 0.8825], ["B", 0.0073, 0.2504, 0.7174], ["O", 0.8945, 0.2019, 0.6233], ["B", 0.8232, 0.5515, 0.9011], ["B", 0.4131, 0.0128, 0.7785], ["N", 0.7776, 0.0948, 0.7563], ["O", 0.9749, 0.2842, 0.9217], ["B", 0.2489, 0.0857, 0.7916], ["B", 0.0795, 0.7239, 0.9059], ["B", 0.5865, 0.036, 0.8193], ["N", 0.5825, 0.1739, 0.9653], ["B", 0.7063, 0.6406, 0.8639], ["O", 0.4299, 0.1731, 0.6615], ["O", 0.7917, 0.9441, 0.655], ["O", 0.7271, 0.2818, 0.7546], ["B", 0.4187, 0.5034, 0.6719], ["B", 0.4356, 0.6306, 0.7502], ["B", 0.6614, 0.8528, 0.6457], ["B", 0.0048, 0.3869, 0.8659], ["N", 0.7759, 0.4186, 0.7109], ["O", 0.1419, 0.3843, 0.6217], ["B", 0.8466, 0.0353, 0.7417], ["B", 0.6524, 0.7785, 0.9337], ["O", 0.8439, 0.6851, 0.9635], ["B", 0.7778, 0.6036, 0.7381], ["B", 0.1483, 0.3716, 0.6796], ["B", 0.7242, 0.3875, 0.7402], ["B", 0.4502, 0.156, 0.8197], ["N", 0.5349, 0.8329, 0.6585], ["O", 0.544, 0.9956, 0.8464], ["O", 0.4804, 0.5768, 0.6951], ["N", 0.3192, 0.6393, 0.6283], ["O", 0.9146, 0.9253, 0.8856], ["B", 0.7157, 0.2016, 0.95], ["B", 0.2893, 0.8582, 0.9435], ["B", 0.2077, 0.3771, 0.8552], ["O", 0.2838, 0.0875, 0.6214], ["B", 0.2486, 0.4997, 0.6381], ["O", 0.8474, 0.996, 0.8461], ["B", 0.3842, 0.2646, 0.7235], ["O", 0.281, 0.3085, 0.8585], ["B", 0.2713, 0.3684, 0.7591], ["O", 0.6469, 0.7742, 0.6223], ["O", 0.5096, 0.8836, 0.7105], ["B", 0.4635, 0.0899, 0.7363], ["N", 0.4908, 0.0698, 0.804], ["O", 0.0596, 0.5151, 0.8542], ["N", 0.4595, 0.981, 0.7514], ["O", 0.5986, 0.6356, 0.878], ["O", 0.9525, 0.4763, 0.6212], ["N", 0.9064, 0.2954, 0.723], ["O", 0.0205, 0.5343, 0.9623], ["O", 0.5575, 0.6428, 0.7403], ["N", 0.4623, 0.1992, 0.7286], ["B", 0.9555, 0.0039, 0.8613], ["B", 0.9065, 0.4156, 0.7105], ["B", 0.333, 0.2044, 0.6733], ["O", 0.9454, 0.8862, 0.6748], ["O", 0.7002, 0.4293, 0.8984], ["O", 0.9675, 0.7533, 0.8382], ["O", 0.0865, 0.2789, 0.9628], ["B", 0.8041, 0.0992, 0.7856], ["N", 0.8292, 0.1962, 0.9634], ["B", 0.1576, 0.0409, 0.6425], ["O", 0.6249, 0.4517, 0.6171], ["N", 0.0514, 0.7671, 0.6984], ["O", 0.0692, 0.3088, 0.8636], ["B", 0.0411, 0.6131, 0.94], ["O", 0.6178, 0.7851, 0.9611], ["O", 0.2877, 0.0099, 0.7755], ["B", 0.0346, 0.639, 0.6878], ["O", 0.4905, 0.4813, 0.6502], ["O", 0.5548, 0.7585, 0.9135], ["B", 0.4969, 0.9005, 0.8667], ["O", 0.0113, 0.6184, 0.6601], ["O", 0.1512, 0.2943, 0.7753], ["O", 0.3653, 0.2916, 0.6961], ["B", 0.9745, 0.9861, 0.7309], ["B", 0.5529, 0.7269, 0.8857], ["O", 0.069, 0.9454, 0.7277], ["N", 0.9175, 0.7032, 0.7455], ["O", 0.1386, 0.3421, 0.707], ["N", 0.9352, 0.1238, 0.7986], ["O", 0.8827, 0.3325, 0.881], ["B", 0.9712, 0.7393, 0.8658], ["O", 0.4236, 0.7479, 0.7529]]}, "definitions": "The barrier for holes is the channel's valence edge less the insulator's, and that for electrons is the insulator's conduction edge less the channel's. By our own rule, the glass's valence edge passes over one filled level for every 20 anions, which in oxides usually puts it 0.2 to 0.7 eV under the highest, and with nitrogen can put it further. Its conduction edge passes over up to as many empty levels that are spread over fewer than ten atoms.", "run_times": ["r²SCAN and HSE06 on the channel's crystal (4 atoms): 11 s on 16 vCPUs (Intel Xeon).", "melt, quench and vibrations of the glass with PET-MAD, 6 runs (136 atoms): 3,403 to 3,578 s each on 4 vCPUs (AMD EPYC).", "r²SCAN relaxation of the glass in the DFT code, 6 runs (136 atoms): 225 to 454 s each on 16 vCPUs (AMD EPYC).", "levels of the glass in the DFT code, once with HSE06 and twice with dielectric-dependent PBE0, 6 runs (136 atoms): 219 to 426 s each on 16 vCPUs (AMD EPYC, Intel Xeon).", "melt and quench of the insulator on the channel with PET-MAD, 10 runs (321 atoms): 818 to 4,338 s each on 16 vCPUs (AMD EPYC, Intel Xeon).", "r²SCAN relaxation of the stack in the DFT code, 10 runs (411 atoms): 404 to 1,639 s each on 16 vCPUs (AMD EPYC, Intel Xeon)."]}